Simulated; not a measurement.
{"formula": "La4GaSeS2", "space_group": "P2/m", "property": "Bader charges", "method": {"name": "r²SCAN+rVV10, with Bader's analysis of the density", "program": "our DFT code", "known_error": "In our tests on over 100 crystals, our DFT code's and VASP's mean charges of an element differed by 0.01 e in the median, and by about 0.3 e at most, in perchlorates, where our DFT code's match a calculation with all the electrons."}, "notes": ["Sites are numbered by element in the order of the structure's list, and are given only where an element's atoms differ by 0.05 e or more.", "A Bader charge is not an oxidation state: in a salt it's usually smaller, and in an alloy it also counts how the atoms share the space.", "Our own script averages the atoms' charges, and gives any maximum of the density on a bond between two like atoms of a non-metal or metalloid to those atoms.", "Electrons between the atoms, as in an electride, count as an atom's unless the density has a maximum there."], "values": {"mean_charges_e": {"La": 1.54, "Ga": -1.69, "Se": -1.45, "S": -1.51}, "charges_of_unlike_sites_e": {"La1": 1.58, "La2": 1.51}, "mean_basin_volumes_Å3": {"La": 23.6, "Ga": 34.6, "Se": 32.5, "S": 29.0}}, "structure": {"cell": {"a": 7.41, "b": 4.194, "c": 7.467, "beta": 108.82}, "sites": [["La", "2m", 0.258, 0, 0.7569], ["La", "2n", 0.2591, 0.5, 0.2537], ["Ga", "1a", 0, 0, 0], ["Se", "1f", 0, 0.5, 0.5], ["S", "1e", 0.5, 0.5, 0], ["S", "1g", 0.5, 0, 0.5]], "relaxed_in": "r²SCAN+rVV10", "starting_structure": "a calculated one from the Alexandria database"}, "ground_state": {"method": "r²SCAN+rVV10", "program": "our DFT code", "energy_above_hull_meV_per_atom": 47, "magnetic_order": "none"}, "run_times": {"this_property": ["Our DFT code, r²SCAN+rVV10 single point with Bader charges (8 atoms, 384 k-points): 16 s on 16 vCPUs (AMD EPYC)."]}}